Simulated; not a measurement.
{"formula": "Y2PtAuGa4", "space_group": "Amm2", "property": "relaxed structure and formation energy", "method": {"name": "r²SCAN", "program": "dft", "known_error": "On alloys and other crystals with few anions or none in our tests, it missed measured formation enthalpies by 0.05 eV per atom and volumes by 1.5% on average. Its competing phases and elements may have used one too. Put on one zero, their energies agreed within 0.13 meV per atom in nine of ten, but about one magnetic run in fifty ended in another state."}, "notes": ["A learned potential took the relaxation's first steps, and DFT finished it. No distortion of lower symmetry was looked for, except any that an order of spins or orbitals brings, so the crystal may be unstable against one.", "The values with spin–orbit coupling rest on a further run, with no atom moved. All the others leave it out.", "The hull is built from a list of measured and predicted phases of these elements, in the same method. Most of those were relaxed by a learned potential and then loosely by DFT, which in a few left the potential's cell as it was.", "In our tests the cohesive energies of 22 transition metals missed by 0.4 eV per atom on average, and a compound carries its elements' errors in proportion.", "The states at the Fermi level are averaged over about 0.1 eV.", "A label such as Y1 counts that element's sites, in the structure's order.", "The formation energy is relative to hcp Y (ferromagnetic in r²SCAN, unlike the real metal; the moments lower that metal by about 40 meV per Y atom), fcc Pt, fcc Au and α-Ga.", "Our list of phases has no other structure of this formula, so none was compared."], "values": {"formation_energy_eV_per_atom": -0.879, "energy_above_hull_meV_per_atom": 0, "cohesive_energy_eV_per_atom": 4.47, "band_gap_eV": 0.0, "states_at_fermi_level_per_eV_per_atom": 0.23, "unenhanced_sommerfeld_coefficient_mJ_per_K2_per_mol_of_atoms": 0.55, "density_g_per_cm3": 9.48, "volume_Å3_per_atom": 18.59, "magnetic_order": "none", "formation_energy_with_spin_orbit_eV_per_atom": -0.886, "band_gap_with_spin_orbit_eV": 0.0, "states_at_fermi_level_with_spin_orbit_per_eV_per_atom": 0.23, "dimensions_of_bonding": 3, "is_polar": true, "nearest_neighbours_Å": {"Ga–Ga": 2.56, "Pt–Ga": 2.64, "Au–Ga": 2.68, "Y–Pt": 2.95, "Y–Au": 2.97}, "neighbours": {"Y1": "3 Pt (1 at 2.95 and 2 at 3.08 Å) and 10 Ga (4 at 2.99, 2 at 3.20 and 4 at 3.35 Å)", "Y2": "3 Au (1 at 2.97 and 2 at 3.07 Å), 10 Ga (4 at 3.02, 2 at 3.20 and 4 at 3.38 Å) and 2 Pt at 3.50 Å", "Pt": "6 Ga (2 at 2.64 and 4 at 2.67 Å) and 5 Y (1 at 2.95, 2 at 3.08 and 2 at 3.50 Å)", "Au": "6 Ga (2 at 2.68 and 4 at 2.70 Å) and 3 Y (1 at 2.97 and 2 at 3.07 Å)", "Ga1": "2 Ga at 2.56 and 2.65 Å, 2 Pt at 2.67 Å, 1 Au at 2.68 Å and 5 Y (2 at 3.02, 1 at 3.20 and 2 at 3.35 Å)", "Ga2": "1 Pt at 2.64 Å, 2 Ga at 2.65 and 2.66 Å, 2 Au at 2.70 Å and 5 Y (2 at 2.99, 1 at 3.20 and 2 at 3.38 Å)"}, "shortest_distances_of_other_pairs_Å": {"Y–Y": 3.76}, "lowest_mixture_of_other_formulas": [{"formula": "YPtGa2", "space_group": "Cmcm", "share_of_atoms": 0.5, "formation_energy_eV_per_atom": -1.015, "structure_is_by_analogy": true}, {"formula": "YAuGa3", "space_group": "I4mm", "share_of_atoms": 0.312, "formation_energy_eV_per_atom": -0.614, "structure_is_by_analogy": true}, {"formula": "YAuGa", "space_group": "Imm2", "share_of_atoms": 0.188, "formation_energy_eV_per_atom": -0.921, "structure_is_by_analogy": true}], "energy_above_that_mixture_meV_per_atom": -7}, "structure": {"cell": {"a": 6.606, "b": 4.422, "c": 10.179}, "sites": [["Y", "2a", 0, 0, 0], ["Y", "2b", 0.5, 0, 0.1761], ["Pt", "2a", 0, 0, 0.2894], ["Au", "2b", 0.5, 0, 0.8848], ["Ga", "4c", 0.1941, 0, 0.7125], ["Ga", "4c", 0.2984, 0, 0.4615]], "relaxed_in": "r²SCAN", "before_relaxation": {"source": "a calculated one from the Open Quantum Materials Database", "space_group": "Amm2", "cell": {"a": 6.673, "b": 4.435, "c": 10.265}, "sites": [["Y", "2a", 0, 0, 0], ["Y", "2b", 0.5, 0, 0.1723], ["Pt", "2a", 0, 0, 0.2882], ["Au", "2b", 0.5, 0, 0.882], ["Ga", "4c", 0.1949, 0, 0.7116], ["Ga", "4c", 0.2969, 0, 0.4591]]}}, "notes_on_the_results": {"notes": ["The relaxed crystal is itself among the listed phases, one from OQMD.", "No lower state came from starting with parallel spins."]}, "run_times": {"relaxation_and_ground_state": ["The learned potential PET-MAD, first guess at the structure, which DFT may not use (8 atoms): 9 s on 4 vCPUs (Intel Xeon).", "r²SCAN single point, 5 runs (8 atoms): from 13 s (72 k-points, spin-polarised) to 31 s (240 k-points, spin-polarised, light settings) on 4 vCPUs (AMD EPYC), summing to 1.8 min.", "r²SCAN relaxation, 2 runs (8 atoms): 13 s (600 k-points, 4 steps) and 14 s (240 k-points, 6 steps) on 16 vCPUs (AMD EPYC).", "r²SCAN single point with band energies (8 atoms, 288 k-points, bands at 262 k-points): 23 s on 16 vCPUs (AMD EPYC).", "r²SCAN single point with density of states (8 atoms, 144 k-points, 1,152-point k-mesh for the density of states): 17 s on 16 vCPUs (AMD EPYC).", "r²SCAN+SOC single point with density of states (8 atoms, 144 k-points, 1,152-point k-mesh for the density of states): 41 s on 16 vCPUs (AMD EPYC).", "Together these used 37 vCPU-minutes."]}}